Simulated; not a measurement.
{"formula": "Y3Al5O12", "space_group": "Ia-3d", "property": "the electronic and static permittivities, Born charges and optical vibrations at Γ", "method": {"name": "the dielectric response, starting from the crystal as relaxed in PBEsol", "program": "our DFT code", "run_in": "PBEsol", "as_run": ["Our DFT code calculated the response to a field and the vibrations at Γ by perturbation theory in PBEsol, for the relaxed crystal."], "by_quantity": ["birefringence: PBEsol, of the electrons alone, at long wavelengths; in size", "refractive index: PBEsol, of the electrons alone, at long wavelengths"], "in_general": "Perturbation theory gives the electronic permittivity and, except in most magnets, the Born charges. Where it can't take the ground state's functional, another stands in. Harmonic vibrations give the ions' part. Against measurements, r²SCAN's electronic permittivity was typically 5% off (HSE06's 2%), at worst 31% high or 66% low, and the top frequency 3%. Across 120 crystals, r²SCAN's static permittivity was typically 4% off below 20, and 21% above. Our DFT code gives the electrons' response and force constants. A repeat uses VASP. Our own scripts take slopes where runs give only forces or Berry phases, impose symmetry and sum rules, find the modes, and apply Gonze and Lee's formulas."}, "notes": ["Our DFT code calculated the response to a field and the vibrations at Γ by perturbation theory in PBEsol, for the relaxed crystal."], "structure": {"cell": {"a": 11.992}, "sites": [["Y", "24c", 0.125, 0, 0.25], ["Al", "16a", 0, 0, 0], ["Al", "24d", 0.375, 0, 0.25], ["O", "96h", 0.0301, 0.0513, 0.649]], "relaxed_in": "PBEsol", "starting_structure": "a measured one from the Crystallography Open Database"}, "values": {"electronic_permittivity": 3.67, "static_permittivity": 11.7, "refractive_index": 1.917, "birefringence": 0, "lowest_optical_vibration_at_Γ_in_cm⁻¹": 117, "highest_vibration_at_Γ_without_the_longitudinal_shift_in_cm⁻¹": 847, "highest_vibration_at_Γ_with_the_longitudinal_shift_in_cm⁻¹": 847}, "notes_on_the_results": {"notes": ["Electronic permittivity ε∞, with the ions held: 3.67. Well below the gap and above the vibrations, the mean gives a refractive index of 1.917.", "Born charges in e, as means over directions: Y +3.68, Al1 +3.02 (principal values +2.83, +2.83 and +3.39), Al2 +2.68 (principal values +2.51, +2.51 and +3.03), O −2.09 (principal values −2.27, −2.08 and −1.93).", "Static permittivity, with the ions free and the cell held: 11.7. Of the 8.06 that the ions add to the mean, 1.72 comes from the vibration at 156 cm⁻¹ (kinetic energy 57% Y, 22% O and 21% Al), 1.03 from that at 317 cm⁻¹ (46% Al, 42% O and 11% Y) and 1.02 from that at 443 cm⁻¹ (60% Al and 36% O). The polar vibrations' mean frequency, weighted by what each adds and taken over inverse squares, is 257 cm⁻¹.", "Optical vibrations at Γ, without the longitudinal shift, run from 117 to 847 cm⁻¹, and number 237. The lowest one's kinetic energy is 82% Y and 12% O, and the highest one's 59% O and 41% Al. With the field that a long polar wave brings, the polar vibrations reach 836 cm⁻¹ at most, so the highest frequency is still the 847 of one that isn't polar."]}, "run_times": {"this_calculation": ["Our DFT code, PBEsol DFPT Γ-point phonons, permittivity and Born charges with their ground state (80 atoms, 3×3×3 k-mesh, 3×3×3 k-mesh for the density and further k-points of its own for the field's response): 2.1 min on 16 vCPUs (AMD EPYC)."]}}